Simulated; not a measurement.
{"formula": "Rb3Hg4F12", "space_group": "Im-3", "property": "electric field gradients and quadrupole couplings", "method": {"name": "r²SCAN", "program": "dft", "known_error": "These runs use's own PAW data, which differ from the ground state's."}, "notes": ["The gradients are for atoms at rest. Vzz is the tensor's principal value of largest size. A coupling is the size of eQVzz/h, for the isotope's tabulated quadrupole moment Q (Stone, IAEA, INDC(NDS)-0833, 2021).", "Spin–orbit coupling is left out, which can move the gradients at and beside Hg. In our tests it moved some heavy elements' by next to nothing, and Bi's in Bi₂Se₃ by over half.", "We haven't compared a gradient at Hg with measurement, so the known error doesn't cover it."], "caution": "Some of these results are doubtful; see the notes after them.", "structure": {"cell": {"a": 8.934}, "sites": [["Rb", "6b", 0, 0.5, 0.5], ["Hg", "8c", 0.25, 0.25, 0.25], ["F", "24g", 0, 0.2507, 0.2758]], "relaxed_in": "r²SCAN", "starting_structure": "a calculated one from the Alexandria database"}, "values": {"sites": {"Rb": {"Vzz_1e21_V_per_m2": -2.68, "asymmetry": 0.61, "isotope": "87Rb", "quadrupole_coupling_size_MHz": 8.64, "highest_NQR_line_MHz": 4.58}, "Hg": {"Vzz_1e21_V_per_m2": 6.92, "asymmetry": 0.0, "Vzz_axis": "along ⟨111⟩", "isotope": "201Hg", "quadrupole_coupling_size_MHz": 64.7, "highest_NQR_line_MHz": 32.4}, "F": {"Vzz_1e21_V_per_m2": 15.1, "asymmetry": 0.04}}}, "ground_state": {"method": "r²SCAN", "program": "dft", "energy_above_hull_meV_per_atom": 2, "magnetic_order": "none"}, "notes_on_the_results": {"notes": ["Among the atoms of Hg, Vzz lies along 4 different directions.", "At Rb and F, a coarser mesh of k-points may change the gradient by up to a quarter, or by 0.04 × 10²¹ V/m² where it is small.", "The remaining notes are on the crystal's structure and ground state.", "By the formula's charges, there are holes on its Hg or its anions, which r²SCAN may spread too far. So the real crystal may have moments or a gap, as most other salts with such holes do in our calculations."]}, "run_times": {"this_property": ["r²SCAN single point with electric field gradients (19 atoms, 500 k-points): 18 s on 4 vCPUs (Intel Xeon).", "r²SCAN single point with electric field gradients on a coarser k-mesh as a check (19 atoms, 256 k-points): 22 s on 4 vCPUs (Intel Xeon).", "Together these used 2.7 vCPU-minutes."]}}